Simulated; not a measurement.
{"property": "XPS core-level shifts at a defect", "host": "β-Si₃N₄", "formula": "Si3N4", "space_group": "P6_3/m", "defect": "Si on a site of N", "symbol": "Si_N(+1)", "charge": 1, "series": ["Core-level shifts of the host's atoms around native defects in β-Si₃N₄"], "method": "Every value is calculated by DFT, and not measured, in the plane-wave PAW program VASP 6.6.1. The cell has 168 sites, on a lattice from r²SCAN in our DFT code, with one mean-value k-point, a cutoff of 410 eV and the PAW files N and Si_GW. The start is the lowest state of this charge in an earlier search of many sites, shapes and spins, in r²SCAN and HSE06. Its relaxation is in the meta-GGA r²SCAN, as a closed shell. That state's bonds, charges and core levels are used to choose at most three atoms, within 5.5 Å of the defect. On that structure, r²SCAN, the screened hybrid HSE06 and the GGA PBEsol give each one's binding energy as the difference of two total energies (ΔSCF), without and with a whole core hole. Its electron leaves the cell, the valence electrons relax, and the atoms and the other core electrons are held. The hole has no spin, and there is no spin–orbit coupling. Such an energy holds a constant of the PAW file, so only its shift is given, from a reference in the same supercell. Our own code aligns each cell with the perfect one by its far atoms' core levels, and takes out the potential of a charged defect's images, as Kumagai and Oba's point charges (Phys. Rev. B 89, 195205) in the crystal's calculated static permittivity. Bader charges are from critic2, with the smooth valence density summed in the whole density's basins, so they can differ from all-electron ones. The warm-ups start from neutral atoms' density, which in a charged cell draws a harmless warning from VASP's mixer (BRMIX).", "definitions": "A positive shift is to a higher binding energy. It's that between two peaks of one sample, with one Fermi level, in the limit of few defects. A defect that moves the Fermi level also moves all the peaks together, which isn't counted. A charged defect's own potential is counted, with no screening by free carriers or by a nearby defect of the other sign. The initial-state part is from the Kohn–Sham core level in the ground state, and the screening part is the rest, which is negative where the electrons screen the hole better than at the reference. The final state is the one that an SCF with a closed shell reached, and there are no satellites, widths or intensities. Few atoms lie beside a dilute defect, so a shift doesn't show that its peak could be seen. A small v is a vacancy.", "lab_check": "This method missed its lab check, whose mark was a mean miss of 25%. On 36 shifts of a host's atom with one or two known bonds changed, r²SCAN's mean miss was 0.63 eV, or 56% of the measured shifts' mean size (59% in HSE06 and 52% in PBEsol). Of the 34 that were measured at 0.3 eV or more, it gave 33 the right sign and 1 almost no shift, but it gave the smaller shift of Si–H in silicon the wrong sign. All are lines of O, C, Si, Ge or As, so no metal's line was checked, and none was measured at a lone defect in a bulk crystal. They are of the same bond at a surface, at an interface or in a film, where its strain, screening and charge differ. Our shift was too large in 13 of the 14 where our defect was charged (mostly O–H), and too small in 15 of the 22 where it was neutral. On 6 shifts between two forms of a guest, mostly in heavily doped or implanted samples, r²SCAN's mean miss was 2.55 eV (89%), with every sign right. Most of that miss is from two shifts in SiO₂ between forms of opposite charge, which it made about 2.5 times too large.", "known_error": "In our tests in r²SCAN, a cell about twice as large moved 35 shifts at 16 charged defects by a mean 0.02 eV (1.5% of their mean size) and at most 0.08, and 12 shifts at 6 neutral ones by a mean 0.04 eV (6%) and at most 0.15, at a deep defect in silicon. A cutoff of 600 eV with harder PAW files for the light elements moved 20 shifts by a mean 0.01 eV (0.7%). Like atoms' core levels in the perfect cells differ by up to 0.04 eV, and mostly by under 0.01, so a shift of under 0.1 eV means little. Searching 61 defects again, with three times the random moves, found a lower state at 7 of their 183 stable charges (4%).", "notes": ["In our tests on a few gas molecules, the frozen core of this PAW file for Si made Si 2p shifts about 10% larger than all-electron ΔSCF's in PySCF with bonds to F or Cl, and about 20% with bonds to O."], "lines": [{"line": "Si 2p", "atom": "Si1", "which": "part of the defect itself, on no site of Si's own or sharing one", "neighbours_in_r²SCAN": "1 N at 1.94 Å and 3 Si at 2.18 Å", "against": "the line of Si in the perfect crystal", "shift_eV": {"r²SCAN": -2.47, "HSE06": -2.36, "PBEsol": -2.19}, "agreement_between_methods": "The three methods agree on the sign. They span 0.28 eV, or 12% of their mean size.", "parts_in_r²SCAN_eV": {"initial_state": -1.91, "screening": -0.56}, "alignment_and_images_included_in_r²SCAN_eV": 0.51, "reference_sites_in_r²SCAN": [{"neighbours": "4 N at 1.73 to 1.74 Å", "Bader_charge_e": 3.08}]}, {"line": "N 1s", "atom": "N2", "which": "the N whose bonds the defect changes most, or one of several such, which is on or near a site of its own, 1.9 Å from the nearest part of the defect", "neighbours_in_r²SCAN": "4 Si at 1.87 to 1.94 Å", "against": "the line of N on the same kind of site in the perfect crystal", "shift_eV": {"r²SCAN": 2.14, "HSE06": 2.2, "PBEsol": 2.05}, "shift_from_the_mean_line_of_all_its_sites_eV": {"r²SCAN": 1.84, "HSE06": 1.9, "PBEsol": 1.76}, "agreement_between_methods": "The three methods agree on the sign. They span 0.15 eV, or 7% of their mean size.", "parts_in_r²SCAN_eV": {"initial_state": 2.64, "screening": -0.5}, "alignment_and_images_included_in_r²SCAN_eV": 0.51, "reference_sites_in_r²SCAN": [{"share": 0.75, "neighbours": "3 Si at 1.73 to 1.74 Å", "Bader_charge_e": -2.31, "shift_from_the_mean_eV": 0.1}, {"is_this_atom's": true, "share": 0.25, "neighbours": "3 Si at 1.73 Å", "Bader_charge_e": -2.31, "shift_from_the_mean_eV": -0.3}]}, {"line": "Si 2p", "atom": "Si9", "which": "of the Si at and around the defect, the one with the largest positive initial-state shift, which is on or near a site of its own, 2.9 Å from the nearest part of the defect", "neighbours_in_r²SCAN": "4 N at 1.72 to 1.87 Å", "against": "the line of Si in the perfect crystal", "shift_eV": {"r²SCAN": 0.9, "HSE06": 0.94, "PBEsol": 0.86}, "agreement_between_methods": "The three methods agree on the sign. They span 0.08 eV, or 9% of their mean size.", "parts_in_r²SCAN_eV": {"initial_state": 1.0, "screening": -0.1}, "alignment_and_images_included_in_r²SCAN_eV": 0.5, "reference_sites_in_r²SCAN": [{"neighbours": "4 N at 1.73 to 1.74 Å", "Bader_charge_e": 3.08}]}], "structure_in_r²SCAN": {"shape": "One Si lies 0.56 Å from a 3-fold site of N, with 1 N at 1.94 Å and 3 Si at 2.18 Å. The site of N that holds Si is of kind 2 of 2, which has 3 Si at 1.73 Å in the perfect crystal.", "largest_force_eV_per_Å": 0.03, "triplet_above_the_closed_shell_at_this_structure_and_k_point_eV": 3.56, "nearest_and_most_shifted_atoms": {"columns": "atom, x, y and z (Å from the defect's middle), and initial-state shift (eV; N 1s and Si 2p) from its own site in the perfect crystal, or for one of the defect's own atoms from its reference", "rows": ["Si1 0.000 0.000 0.000 -1.91", "N2 0.000 0.000 1.942 +2.64", "Si3 -0.199 -2.099 -0.536 -0.15", "Si4 1.917 0.877 -0.536 -0.15", "Si5 -1.718 1.223 -0.536 -0.15", "N6 2.669 0.371 0.936 +0.47", "N7 -1.655 2.127 0.936 +0.48", "N8 -1.014 -2.497 0.936 +0.47", "Si9 -0.210 -1.828 2.298 +1.00", "Si10 -1.477 1.096 2.298 +1.00", "Si11 1.688 0.733 2.298 +1.00", "N12 1.426 -2.626 -0.574 +0.31", "N13 -2.988 0.079 -0.574 +0.31", "N14 1.561 2.549 -0.574 +0.31", "N15 2.547 0.299 -2.021 +0.56", "N16 -1.532 2.058 -2.022 +0.56", "N17 0.000 0.000 -3.293 +0.93", "N18 -1.016 -2.218 3.765 +0.69", "N19 -1.413 1.990 3.765 +0.69"]}, "primitive_cell_Å": ["0.0000 0.0000 -2.9061", "3.8027 -6.5865 0.0000", "-7.6055 0.0000 0.0000"], "supercell_matrix": [[0, 2, 1], [0, 1, -1], [-4, -1, 0]], "nearest_image_Å": 13.2}, "run_times": ["r²SCAN relaxation in VASP, with core levels and a triplet's single point (168 atoms): 511 s on 16 vCPUs (Intel Xeon).", "r²SCAN relaxation of the perfect cell in VASP, with core levels and Bader charges (168 atoms): 447 s on 16 vCPUs (AMD EPYC).", "r²SCAN single point in VASP, and its Bader charges in critic2, 2 runs (168 atoms): 254 to 265 s each on 16 vCPUs (AMD EPYC, Intel Xeon).", "r²SCAN single points without a core hole and with each, in VASP, from a semilocal warm-up, 3 runs (168 atoms): 382 to 1,084 s each on 16 vCPUs (AMD EPYC).", "HSE06 single point without a core hole, in VASP, from a semilocal warm-up, 2 runs (168 atoms): 684 to 799 s each on 16 vCPUs (AMD EPYC, Intel Xeon).", "HSE06 single point with a core hole, in VASP, from a semilocal warm-up, 6 runs (168 atoms): 758 to 1,035 s each on 16 vCPUs (AMD EPYC, Intel Xeon).", "PBEsol single points without a core hole and with each, in VASP, from a semilocal warm-up, 3 runs (168 atoms): 148 to 371 s each on 16 vCPUs (Intel Xeon).", "PBEsol single point without a core hole, in VASP, from a semilocal warm-up (168 atoms): 168 s on 16 vCPUs (AMD EPYC)."]}